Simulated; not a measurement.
{"formula": "Ba2YTaO6", "space_group": "Fm-3m", "property": "the electronic and static permittivities, Born charges and optical vibrations at Γ", "method": {"name": "the dielectric response, starting from the crystal as relaxed in HSEsol", "program": "our DFT code", "run_in": "HSEsol", "as_run": ["Our DFT code calculated the response to a field and the vibrations at Γ by perturbation theory in HSEsol, for the relaxed crystal."], "by_quantity": ["birefringence: HSEsol, of the electrons alone, at long wavelengths; in size", "refractive index: HSEsol, of the electrons alone, at long wavelengths"], "in_general": "Perturbation theory gives the electronic permittivity and, except in most magnets, the Born charges. Where it can't take the ground state's functional, another stands in. Harmonic vibrations give the ions' part. Against measurements, r²SCAN's electronic permittivity was typically 5% off (HSE06's 2%), at worst 31% high or 66% low, and the top frequency 3%. Across 120 crystals, r²SCAN's static permittivity was typically 4% off below 20, and 21% above. Our DFT code gives the electrons' response and force constants. A repeat uses VASP. Our own scripts take slopes where runs give only forces or Berry phases, impose symmetry and sum rules, find the modes, and apply Gonze and Lee's formulas."}, "notes": ["Our DFT code calculated the response to a field and the vibrations at Γ by perturbation theory in HSEsol, for the relaxed crystal."], "caution": "Some of these results are doubtful; see the notes after them.", "structure": {"cell": {"a": 8.378}, "sites": [["Ba", "8c", 0.25, 0.25, 0.25], ["Y", "4a", 0, 0, 0], ["Ta", "4b", 0.5, 0.5, 0.5], ["O", "24e", 0.264, 0, 0]], "relaxed_in": "HSEsol", "starting_structure": "a calculated one from the Materials Project"}, "values": {"electronic_permittivity": 4.11, "static_permittivity": null, "refractive_index": 2.026, "birefringence": 0, "lowest_optical_vibration_at_Γ_in_cm⁻¹": -89, "highest_vibration_at_Γ_without_the_longitudinal_shift_in_cm⁻¹": 856, "highest_vibration_at_Γ_with_the_longitudinal_shift_in_cm⁻¹": 856}, "notes_on_the_results": {"notes": ["Electronic permittivity ε∞, with the ions held: 4.11. Well below the gap and above the vibrations, the mean gives a refractive index of 2.026.", "Born charges in e, as means over directions: Ba +2.74, Y +4.55, Ta +6.59, O −2.77 (principal values −4.43, −1.94 and −1.94).", "The static permittivity is too unsure to count as a result. A vibration at Γ is imaginary, at 89i cm⁻¹, so in HSEsol the crystal would distort, unless zero-point motion or heat holds it. The ions' response holds only at a minimum. Moving the atoms along the vibration at 89i cm⁻¹ would lower the space group to I4/m, R-3 or C2/m, or further, depending on how its components are combined. As calculated, the static permittivity would be 47.5.", "Optical vibrations at Γ, without the longitudinal shift, in cm⁻¹: 89i (×3), 86* (×3), 92 (×3), 182 (×3), 210* (×3), 269* (×3), 381 (×3), 559* (×3), 603 (×2), 856. Those marked * are infrared-active. The lowest one's kinetic energy is 100% O, and the highest one's 100% O. With the field that a long polar wave brings, the polar vibrations reach 726 cm⁻¹ at most, so the highest frequency is still the 856 of one that isn't polar."], "on_the_method": {"caveats": ["The static permittivity is too unsure to count as a result. A vibration at Γ is imaginary, at 89i cm⁻¹, so in HSEsol the crystal would distort, unless zero-point motion or heat holds it."]}}, "run_times": {"this_calculation": ["Our DFT code, HSEsol DFPT Γ-point phonons with their ground state (10 atoms, 4×4×4 k-mesh): 3.2 min on 16 vCPUs (AMD EPYC).", "Our DFT code, HSEsol single point (10 atoms, 16 k-points): 7 s on 16 vCPUs (AMD EPYC).", "Our DFT code, HSEsol DFPT permittivity and Born charges with their ground state (10 atoms, 16 k-points, 32-point k-mesh for the field's response in a reduced basis, 2×2×2 k-mesh for the exact exchange in that response): 3.4 min on 16 vCPUs (AMD EPYC).", "Together these used 1.8 vCPU-hours."]}}